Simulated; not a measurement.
{"formula": "K2Li2CeSe4", "space_group": "C2/m", "property": "refractive index and optical absorption", "method": {"name": "r²SCAN+rVV10 by independent particles, moved to HSE06's gap, without excitons, local fields, phonons or spin–orbit coupling", "program": "dft", "known_error": "In our tests on 54 crystals with direct gaps over 1.2 eV, it missed the refractive index measured below the gap by 3% on average, while Abbe numbers were about a quarter too high, and absorption near the edge was often only half the measured."}, "notes": ["r²SCAN+rVV10 misplaces the f levels of Ce, so the transitions from or to them are unreliable.", "The onsets share the error of HSE06's gap. In our three tests on gaps that end in an empty f level, HSE06 without spin–orbit coupling lay 0 to 1.1 eV above the measured optical gap.", "Coordinates of k are in the reciprocal axes of the conventional cell.", "The remaining notes are on the crystal's structure and ground state.", "r²SCAN leaves the 4f electron of trivalent Ce at the Fermi level, which can make an insulator a metal. A partly filled 4f shell has several states in r²SCAN, and a calculation can end in one that is up to 0.1 eV per atom above the lowest."], "caution": "Some of these results are doubtful; see the notes after them.", "structure": {"cell": {"a": 15.309, "b": 4.251, "c": 7.674, "beta": 110.43}, "sites": [["K", "4i", 0.1379, 0, 0.5627], ["Li", "4i", 0.3174, 0, 0.0097], ["Ce", "2a", 0, 0, 0], ["Se", "4i", 0.1977, 0, 0.1778], ["Se", "4i", 0.4839, 0, 0.2391]], "relaxed_in": "r²SCAN+rVV10", "starting_structure": "a calculated one from the Alexandria database"}, "values": {"refractive_index_at_long_wavelengths": 2.3, "electronic_permittivity": 5.29, "refractive_index_at_589_nm": 2.69, "refractive_index_at_589_nm_by_polarisation": {"nearly perpendicular to the ab plane": 2.48, "at 5° from a": 2.73, "along b": 2.84}, "birefringence_at_long_wavelengths": 0.141, "birefringence_at_589_nm": 0.36, "abbe_number": null, "onset_of_direct_absorption_at_1_per_μm_eV": 2.21, "onset_above_band_gap_eV": 0.38, "onset_of_direct_absorption_at_10_per_μm_eV": 2.35, "direct_absorption_at_589_nm_per_μm": 0.048, "efficiency_of_an_ideal_solar_cell_0.5_μm_thick_by_direct_absorption_percent": 14.8}, "ground_state": {"method": "r²SCAN+rVV10", "program": "dft", "energy_above_hull_meV_per_atom": 1, "magnetic_order": "none"}, "notes_on_the_results": {"notes": ["Every transition is moved up by 0.98 eV, which makes the least direct gap 2.08 eV, as in HSE06. The band gap in HSE06 is 1.83 eV, and without phonons nothing is absorbed between the two.", "The transition across r²SCAN+rVV10's least direct gap, at the zone-boundary point k = (1, 0, 0), is forbidden or nearly so: its Kane energy 2|p|²/m is under 0.01 eV. The first transition at that point whose mean Kane energy is 1 eV or more lies 2.53 eV higher.", "Some polarisation reaches 1 per μm at 2.19 eV, and at 2.31 eV all of them do, a spread of 0.11 eV. The first polarisation lies along b and the last at 3° from c, 90° apart.", "Up to 9 eV, the mean ε₂, smoothed by 0.1 eV, has peaks of 4.9 at 2.8 eV, 2.9 at 4.5 eV, 4.6 at 5.5 eV and 7.2 at 7.6 eV.", "Light of 589 nm lies above the direct gap, so the index there is the real part of a complex one, which we haven't tested and which can change fast with the wavelength. The mean index rises by 0.2805 from 656 to 486 nm, for an Abbe number of 6.0, which doesn't count, since the crystal absorbs at or near those wavelengths.", "Sunlight (AM1.5G) offers 18.8 mA/cm² above the band gap of 1.83 eV, of which a film 500 nm thick on a mirror, with no reflection at its front, absorbs 10.6 by direct transitions. With only the radiative loss of a perfect absorber with that gap, a film's efficiency would be 14.8%.", "Spin–orbit coupling, which is left out, narrows the least direct gap by 0.16 eV, and may move the onsets by as much. The absorption at 589 nm could then be much stronger.", "The remaining notes are on the crystal's structure and ground state.", "At its size, the gap in r²SCAN+rVV10 is typically 20 to 40% too narrow, by our tests, and can be under half the real one.", "Its Ce comes out tetravalent, with no moment, which is doubtful in a compound without N, O, F or Cl: in our tests Ce was trivalent in all 30 such compounds that had a gap and a measured structure, though most of their formulas ask for that. So the real crystal, if it exists, may have moments on Ce, and then a narrower gap or none, whatever the method's usual error."]}, "run_times": {"this_property": ["HSE06 single point with band energies (9 atoms, 80 k-points, bands at 4 k-points): 2.9 min on 16 vCPUs (Intel Xeon).", "r²SCAN+rVV10 single point with independent-particle optics (9 atoms, 80 k-points, 105 bands, k·p interpolation between the k-points): 31 s on 4 vCPUs (AMD EPYC).", "r²SCAN+rVV10 single point with independent-particle optics (9 atoms, 80 k-points, 1 k-point for the optics, 27 empty bands): 27 s on 4 vCPUs (AMD EPYC).", "Together these used 51 vCPU-minutes."]}}